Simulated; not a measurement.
{"formula": "YAsO4", "space_group": "I4_1/amd", "property": "relaxed structure and ground state", "method": {"name": "r²SCAN+rVV10", "program": "dft", "in_general": "The crystal is relaxed with density functional theory in a plane-wave PAW code, using r²SCAN+rVV10, with spin. That is r²SCAN, a meta-GGA functional, with the nonlocal rVV10 term for dispersion forces. DFT starts from a learned potential's guess (PET-MAD or PET-OMat) where that lies near the starting structure, and from the starting structure too where the guess goes far. A few collinear magnetic orders are tried wherever a moment survives, and the relaxation keeps the starting symmetry unless such an order lowers it. All this is at 0 K, for perfectly ordered crystals, without zero-point energy, spin–orbit coupling or a Hubbard U."}, "structure": {"origin_choice": 2, "cell": {"a": 7.04, "c": 6.289}, "sites": [["Y", "4a", 0, 0.75, 0.125], ["As", "4b", 0, 0.25, 0.375], ["O", "16h", 0, 0.068, 0.2008]], "relaxed_in": "r²SCAN+rVV10", "starting_structure": "a calculated one from the Materials Project", "before_relaxation": {"space_group": "I4_1/amd", "origin_choice": 2, "cell": {"a": 7.068, "c": 6.311}, "sites": [["Y", "4a", 0, 0.75, 0.125], ["As", "4b", 0, 0.25, 0.375], ["O", "16h", 0, 0.0682, 0.2]]}}, "values": {"volume_Å3_per_atom": 12.99, "density_g_per_cm3": 4.85, "formation_energy_eV_per_atom": -2.675, "cohesive_energy_eV_per_atom": 5.81, "band_gap_eV": 4.86, "least_direct_gap_eV": 4.86, "magnetic_order": "none"}, "notes_on_the_results": {"notes": ["Relaxed YAsO₄: space group I4_1/amd, 12 atoms in the primitive cell, 12.99 Å³ per atom, 4.85 g/cm³", "Neighbours: Y has 8 O (4 at 2.29 and 4 at 2.42 Å). As has 4 O at 1.69 Å [AsO₄ tetrahedron, angles 99 to 115°]. O has 1 As at 1.69 Å and 2 Y at 2.29 and 2.42 Å. The shortest Y–Y distance is 3.86 Å.", "Formation energy: −2.675 eV per atom, from hcp Y (space group P6_3/mmc, ferromagnetic in r²SCAN+rVV10, unlike the real metal; the moments lower it by about 40 meV per atom), grey As (space group R-3m) and O₂ molecules.", "Magnetism: no moments survive from a start with parallel spins.", "Band gap (r²SCAN+rVV10): 4.86 eV, direct, at Γ."]}, "run_times": {"this_calculation": ["r²SCAN+rVV10 single point, 2 runs (12 atoms): 9 s (4×4×4 k-mesh, spin-polarised) and 9 s (256 k-points) on 4 vCPUs (AMD EPYC).", "r²SCAN+rVV10 relaxation (12 atoms, 4×4×4 k-mesh, 6 steps): 7 s on 4 vCPUs (AMD EPYC).", "r²SCAN+rVV10 single point with band energies, 3 runs (12 atoms, 4×4×4 k-mesh): from 4 s (bands at 9 k-points) to 6 s (bands at 60 k-points) on 4 vCPUs (AMD EPYC), summing to 14 s.", "Together these used 2.6 vCPU-minutes."]}}